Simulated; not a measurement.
{"formula": "CdP4", "space_group": "P2_1/c", "property": "relaxed structure and ground state", "method": {"name": "optB86b-vdW", "program": "VASP 6.6.1", "in_general": "The crystal is relaxed with density functional theory in VASP, a plane-wave PAW code, using optB86b-vdW, a nonlocal van der Waals functional, with spin. DFT starts from a learned potential's guess (PET-MAD or PET-OMat) where that lies near the starting structure, and from the starting structure too where the guess goes far. A few collinear magnetic orders are tried wherever a moment survives, and the relaxation keeps the starting symmetry unless such an order lowers it. All this is at 0 K, for perfectly ordered crystals, without zero-point energy, spin–orbit coupling or a Hubbard U. VASP gives the energies, forces and stresses, and our own optimiser moves the atoms and the cell, with the stress corrected for the finite cutoff."}, "values": {"volume_Å3_per_atom": 20.57, "density_g_per_cm3": 3.81, "formation_energy_eV_per_atom": -0.08, "band_gap_eV": 0.33, "least_direct_gap_eV": 0.49, "magnetic_order": "none"}, "structure": {"cell": {"a": 5.272, "b": 5.163, "c": 7.662, "beta": 99.43}, "sites": [["Cd", "2a", 0, 0, 0], ["P", "4e", 0.2593, 0.2096, 0.7526], ["P", "4e", 0.3964, 0.6057, 0.0986]], "relaxed_in": "optB86b-vdW", "starting_structure": "a measured one from the Crystallography Open Database", "before_relaxation": {"space_group": "P2_1/c", "cell": {"a": 5.27, "b": 5.19, "c": 7.66, "beta": 99.47}, "sites": [["Cd", "2a", 0, 0, 0], ["P", "4e", 0.259, 0.205, 0.75], ["P", "4e", 0.398, 0.603, 0.097]]}}, "measured": ["Measured at an unlisted temperature: a = 5.270 Å, b = 5.190 Å, c = 7.660 Å and β = 99.47° (Krebs et al., Zeitschrift für anorganische und allgemeine Chemie 285, 15, 1956; COD 1537549). The relaxed volume is 0.4% smaller. In the measured cell, the relaxed fractional coordinates put every atom within 0.04 Å of its measured place."], "notes_on_the_results": {"notes": ["Relaxed CdP₄: space group P2_1/c, 10 atoms in the primitive cell, 20.57 Å³ per atom, 3.81 g/cm³", "Neighbours: Cd has 6 P (2 at 2.64, 2 at 2.74 and 2 at 2.93 Å) [CdP₆ octahedron, uneven bonds, angles 87 to 93°]. P1 has 2 P at 2.20 Å (106° apart) and 2 Cd at 2.64 and 2.74 Å. P2 has 3 P (2 at 2.20 and 1 at 2.28 Å) and 1 Cd at 2.93 Å.", "Formation energy: −0.080 eV per atom, from hcp Cd (space group P6_3/mmc) and black P (space group Cmce; measured enthalpies usually start from red P or else from white P, which lies higher).", "Magnetism: no moments survive from a start with parallel spins.", "Band gap (optB86b-vdW): 0.33 eV, indirect, from Γ to a point near k = (0.11, 0, −0.18). At their nearest, the two edges' k-points lie 0.19 Å⁻¹ apart. The least direct gap is 0.49 eV, at a point near k = (0.04, 0, −0.01). Here k is in the reciprocal axes of the conventional cell."]}, "run_times": {"this_calculation": ["VASP, optB86b-vdW single point, 3 runs (10 atoms): from 34 s (24 k-points, spin-polarised, light settings) to 53 s (128 k-points) on 16 vCPUs (Intel Xeon), summing to 2.1 min.", "The learned potential PET-OMat, finite-difference Hessian to precondition DFT's relaxation (10 atoms): 13 s on 4 vCPUs (AMD EPYC).", "VASP, optB86b-vdW relaxation (10 atoms, 48 k-points, 5 steps): 1.8 min on 16 vCPUs (AMD EPYC).", "VASP, optB86b-vdW single point with band energies (10 atoms, 96 k-points, bands at 247 k-points): 2.5 min on 16 vCPUs (Intel Xeon).", "Together these used 1.7 vCPU-hours."]}}